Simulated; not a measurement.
{"formula": "GeSi", "crystal": "ordered SiGe", "space_group": "F-43m", "property": "how much a point defect lowers the lattice thermal conductivity", "of": {"defect": "Fe on Si's site", "site": "4c (0.25, 0.25, 0.25)", "charge": -1, "unpaired_electrons": 5, "guest's_distance_from_that_site_in_r²SCAN_Å": 0.01, "masses_amu": {"Fe": 55.8, "Si": 28.1}, "1e20_per_cm3_as_percent_of_the_atoms": 0.21}, "series": ["Defects on Si's site in ordered SiGe, at a charge of −1, as scatterers of heat", "Fe on Si's site in ordered SiGe, at each charge, as a scatterer of heat", "Fe on Si's site in different crystals, at a charge of −1, as a scatterer of heat"], "method": {"programs": "VASP 6.6.1 for the forces, phono3py 4.13 for three-phonon scattering and the Boltzmann equation, FourPhonon 1.3 for four-phonon scattering, and our own scripts for the sum over the three lowest branches, isotope scattering (by Tamura's formula), relaxations, force constants and T-matrix", "steps": ["The defect's spin and starting structure were taken from a separate search of ours in VASP, among several structures. By that search's energies in r²SCAN, set against HSE06's band edges, this is its stable charge for Fermi levels from 0.5 to 1.09 eV above the valence-band top, in a gap of 1.09 eV.", "It was relaxed in r²SCAN in supercells of 64 and 216 sites, and from r²SCAN's structure in HSE06 and in PBEsol in 64, each at that method's own lattice constants, in a uniform background charge, with its spin held. Since one k-point can distort a defect in the small supercell, r²SCAN relaxed it there with 4 symmetric ones, and the force that one alone then leaves was taken out of the other two methods' relaxations. Its distances and stretching constants are given for the large supercell in r²SCAN, and for the small one in the other two. ", "In each of those, force constants were calculated for the guest and its first neighbours, and for any far-moved or spin-bearing atoms and their neighbours, by moves of ±0.02 Å, with symmetry used for equivalent atoms. In r²SCAN's small supercell that was done for the nearest 17 atoms, out to about the second neighbours, and every method takes the outer ones' part from there. HSE06 and PBEsol take the change from the small supercell to the large one from r²SCAN. Further out, to about 11 Å, the change in the force constants comes from the defect's strain and the pure crystal's third-order constants.", "Each phonon's rate of scattering is the T-matrix's, which holds to all orders for one defect in an endless crystal (after Mingo and others, 2010). It's averaged over the defect's orientations, multiplied by the concentration, and added to the phonon's other rates. A rate that is given for a frequency is a weighted mean over the phonons within about 12% of it, each scaled to it as the fourth power (or within about 20% and as the square, for the pure crystal's). So near a sharp resonance it can be far from the rate at that very frequency. Mass and bonds interfere, so their separate parts don't add up to the whole. A resonance here is a frequency at which one scattering channel's phase shift rises through an odd multiple of π/2, where that channel scatters as strongly as it can. It may be sharp or very broad, and is counted only if the shift goes on by at least 0.1π before it falls back. The shifts are found with the crystal's spectrum smoothed over about 0.2% of its highest frequency, so a resonance that needs a sharper feature of that spectrum, such as a flat band's edge, isn't counted. In 200 tests on coarser grids of frequencies and wavevectors, 96% gave the same result within 3%. In the others the lowest resonance moved by up to 60%, or was found on only one grid.", "The pure crystal was relaxed in each method, at 0 K and with no thermal expansion. HSE06's was relaxed in r²SCAN with the hybrid's change in the forces and stress added, as found in a supercell of 64 atoms.", "Its harmonic force constants come from moving each atom by ±0.02 Å, in r²SCAN in a supercell of 216 atoms. HSE06's and PBEsol's are those, plus the method's own difference from r²SCAN in 64 atoms. Each supercell has one k-point, away from Γ, and a cutoff of 420 eV. The host's Ge has its d shell in the PAW core. The dipoles' long-range part has VASP's Born charges in PBEsol, and the electronic permittivity in r²SCAN from our DFT code.", "Its third- and fourth-order constants were fitted to the forces in small, randomly shaken supercells, in r²SCAN and in PBEsol. HSE06 has no fit of its own. It takes r²SCAN's, with the third order multiplied by 1.01, the ratio of the two methods' cubic forces in one shaken supercell.", "The conductivity is the lattice's alone, with three-phonon, four-phonon and natural isotope scattering, and is a mean over directions unless one is named. Relaxation times were summed over a mesh of 29,791 wavevectors, except in the three lowest branches, which our own script summed over 6,000 distinct ones that crowd towards Γ. There the three- and four-phonon rates are interpolated, with the three-phonon ones near Γ calculated on meshes two and four times as fine. For longer waves than were calculated, both are taken to fall as the square of the frequency. What the full solution of the Boltzmann equation adds to the relaxation times' result was taken from a mesh of 9,261 wavevectors, and the tunnelling between branches was added."], "known_error": "This method missed our pass mark against measurements at 300 K. For 11 impurities that give few free carriers, r²SCAN's added thermal resistivity is typically off by a factor of 1.6, either way, where the mark was 1.5. The worst three are off by 2.5 to 3, and the conductivity itself typically by 22%. Of 21 pairs of their samples that differ clearly, 15 are in the right order. A twelfth impurity gave no result. It's much worse for dopants that give free carriers. For five in Si, 3C-SiC and GaN, the measured added resistivity is typically four times r²SCAN's, and can be far more, probably because the carriers' own scattering is left out. So these values aren't those of a crystal with that many free carriers. The change in the force constants is cut off beyond the nearest atoms, in every method alike. Against r²SCAN's own forces for a frozen sound wave, on ten dopants, that put the bonds' part of the scattering off by about 10% in the middle of the acoustic band, and by a typical factor of 1.5 (2.7 at worst) at the lowest frequencies tested, either way. Against published calculations of 12 defects, r²SCAN's added resistivity is within 40% for nine. For three shallow dopants it's about two to four times smaller than theirs, which we haven't explained."}, "results": {"r²SCAN": {"mean_conductivity_at_300_K_without_free_carriers_W_per_m_K": {"pure": 128, "1e17 per cm³": 128, "1e18 per cm³": 125, "1e19 per cm³": 105, "1e20 per cm³": 57.9, "1e21 per cm³": 23.6}, "defects_per_cm3_that_lower_it_by": {"a tenth": 4.5e+18, "half": 7.5e+19}, "with_1e20_defects_per_cm3": {"fall_at_300_K_percent": 55, "added_thermal_resistivity_at_300_K_m_K_per_kW": 9.4, "conductivity_at_300_K_with_part_of_the_scattering_W_per_m_K": {"the change of mass alone": 108, "the change of the bonds alone": 64.2}, "other_conductivities_W_per_m_K": {"at 200 K": {"pure": 194, "with_defects": 82.6}, "at 400 K": {"pure": 95.0, "with_defects": 46.4}, "at 600 K": {"pure": 61.1, "with_defects": 34.1}, "with boundaries that limit free paths to 20 nm, at 300 K": {"pure": 10.5, "with_defects": 7.89}, "with boundaries that limit free paths to 100 nm, at 300 K": {"pure": 29.5, "with_defects": 16.4}, "with boundaries that limit free paths to 1000 nm, at 300 K": {"pure": 73.1, "with_defects": 31.3}}, "below_which_half_of_the_heat_is_carried_by_relaxation_times_at_300_K": {"frequency_THz": {"pure": 2.1}, "free_path_nm": {"pure": 780}}, "mean_scattering_rates_of_phonons_at_300_K_per_ns": {"0.5 THz": {"by_the_defects": 0.017, "by_their_mass_alone": 0.0014, "by_their_bonds_alone": 0.015, "in_the_pure_crystal": 0.74}, "1 THz": {"by_the_defects": 0.3, "by_their_mass_alone": 0.025, "by_their_bonds_alone": 0.27, "in_the_pure_crystal": 1.9}, "1.5 THz": {"by_the_defects": 2.0, "by_their_mass_alone": 0.16, "by_their_bonds_alone": 1.6, "in_the_pure_crystal": 2.6}, "2 THz": {"by_the_defects": 14, "by_their_mass_alone": 0.75, "by_their_bonds_alone": 8.6, "in_the_pure_crystal": 4.0}, "3 THz": {"by_the_defects": 98, "by_their_mass_alone": 8.7, "by_their_bonds_alone": 82, "in_the_pure_crystal": 22}, "4 THz": {"by_the_defects": 60, "by_their_mass_alone": 5.4, "by_their_bonds_alone": 52, "in_the_pure_crystal": 33}}}, "lowest_resonance": "none up to 4.8 THz, below which over 90% of the pure crystal's heat is carried", "the_guest's_neighbours": [{"to": "4 Ge", "distance_Å": 2.41, "stretching_constant_eV_per_Å2": 6.5}], "Si's_neighbours_in_the_pure_crystal": [{"to": "4 Ge", "distance_Å": 2.4, "stretching_constant_eV_per_Å2": 7.3}], "principal_stiffnesses_against_moving_that_atom_alone_eV_per_Å2": {"Fe": [9.9, 9.9, 9.9], "Si in the pure crystal": [13.1, 13.1, 13.1]}}, "HSE06": {"mean_conductivity_at_300_K_without_free_carriers_W_per_m_K": {"pure": 133, "1e17 per cm³": 133, "1e18 per cm³": 128, "1e19 per cm³": 103, "1e20 per cm³": 54.6, "1e21 per cm³": 22.1}, "defects_per_cm3_that_lower_it_by": {"a tenth": 3e+18, "half": 5.5e+19}, "with_1e20_defects_per_cm3": {"fall_at_300_K_percent": 59, "added_thermal_resistivity_at_300_K_m_K_per_kW": 11, "conductivity_at_300_K_with_part_of_the_scattering_W_per_m_K": {"the change of mass alone": 113, "the change of the bonds alone": 58.8}, "other_conductivities_W_per_m_K": {"at 200 K": {"pure": 203, "with_defects": 78.0}, "at 400 K": {"pure": 99.5, "with_defects": 43.8}, "at 600 K": {"pure": 64.4, "with_defects": 32.5}, "with boundaries that limit free paths to 20 nm, at 300 K": {"pure": 10.7, "with_defects": 7.86}, "with boundaries that limit free paths to 100 nm, at 300 K": {"pure": 30.5, "with_defects": 15.9}, "with boundaries that limit free paths to 1000 nm, at 300 K": {"pure": 75.5, "with_defects": 28.9}}, "below_which_half_of_the_heat_is_carried_by_relaxation_times_at_300_K": {"frequency_THz": {"pure": 2.2}, "free_path_nm": {"pure": 810}}, "mean_scattering_rates_of_phonons_at_300_K_per_ns": {"0.5 THz": {"by_the_defects": 0.025, "by_their_mass_alone": 0.0014, "by_their_bonds_alone": 0.023, "in_the_pure_crystal": 0.68}, "1 THz": {"by_the_defects": 0.45, "by_their_mass_alone": 0.024, "by_their_bonds_alone": 0.41, "in_the_pure_crystal": 1.9}, "1.5 THz": {"by_the_defects": 3.2, "by_their_mass_alone": 0.15, "by_their_bonds_alone": 2.7, "in_the_pure_crystal": 2.6}, "2 THz": {"by_the_defects": 27, "by_their_mass_alone": 0.72, "by_their_bonds_alone": 16, "in_the_pure_crystal": 3.8}, "3 THz": {"by_the_defects": 110, "by_their_mass_alone": 8.8, "by_their_bonds_alone": 100, "in_the_pure_crystal": 22}, "4 THz": {"by_the_defects": 67, "by_their_mass_alone": 5.5, "by_their_bonds_alone": 59, "in_the_pure_crystal": 30}}}, "lowest_resonance": {"frequency_THz": 2.4}, "the_guest's_neighbours": [{"to": "3 Ge", "distance_Å": 2.42, "stretching_constant_eV_per_Å2": 6.5}, {"to": "1 Ge", "distance_Å": 2.42, "stretching_constant_eV_per_Å2": 7.2}], "Si's_neighbours_in_the_pure_crystal": [{"to": "4 Ge", "distance_Å": 2.4, "stretching_constant_eV_per_Å2": 7.7}], "principal_stiffnesses_against_moving_that_atom_alone_eV_per_Å2": {"Fe": [9.4, 9.4, 10.1], "Si in the pure crystal": [13.5, 13.5, 13.5]}}, "PBEsol": {"mean_conductivity_at_300_K_without_free_carriers_W_per_m_K": {"pure": 107, "1e17 per cm³": 107, "1e18 per cm³": 103, "1e19 per cm³": 83.2, "1e20 per cm³": 46.1, "1e21 per cm³": 19.2}, "defects_per_cm3_that_lower_it_by": {"a tenth": 3e+18, "half": 6.3e+19}, "with_1e20_defects_per_cm3": {"fall_at_300_K_percent": 57, "added_thermal_resistivity_at_300_K_m_K_per_kW": 12, "conductivity_at_300_K_with_part_of_the_scattering_W_per_m_K": {"the change of mass alone": 92.7, "the change of the bonds alone": 49.2}, "other_conductivities_W_per_m_K": {"at 200 K": {"pure": 168, "with_defects": 66.1}, "at 400 K": {"pure": 77.5, "with_defects": 36.5}, "at 600 K": {"pure": 48.1, "with_defects": 26.4}, "with boundaries that limit free paths to 20 nm, at 300 K": {"pure": 9.7, "with_defects": 7.05}, "with boundaries that limit free paths to 100 nm, at 300 K": {"pure": 26.1, "with_defects": 13.8}, "with boundaries that limit free paths to 1000 nm, at 300 K": {"pure": 61.0, "with_defects": 24.6}}, "below_which_half_of_the_heat_is_carried_by_relaxation_times_at_300_K": {"frequency_THz": {"pure": 1.9}, "free_path_nm": {"pure": 840}}, "mean_scattering_rates_of_phonons_at_300_K_per_ns": {"0.5 THz": {"by_the_defects": 0.034, "by_their_mass_alone": 0.0018, "by_their_bonds_alone": 0.032, "in_the_pure_crystal": 0.9}, "1 THz": {"by_the_defects": 0.65, "by_their_mass_alone": 0.032, "by_their_bonds_alone": 0.59, "in_the_pure_crystal": 2.1}, "1.5 THz": {"by_the_defects": 5.7, "by_their_mass_alone": 0.22, "by_their_bonds_alone": 4.4, "in_the_pure_crystal": 2.7}, "2 THz": {"by_the_defects": 120, "by_their_mass_alone": 1.5, "by_their_bonds_alone": 54, "in_the_pure_crystal": 7.5}, "3 THz": {"by_the_defects": 74, "by_their_mass_alone": 8.6, "by_their_bonds_alone": 72, "in_the_pure_crystal": 34}, "4 THz": {"by_the_defects": 71, "by_their_mass_alone": 5.2, "by_their_bonds_alone": 68, "in_the_pure_crystal": 35}}}, "lowest_resonance": {"frequency_THz": 2.0}, "the_guest's_neighbours": [{"to": "4 Ge", "distance_Å": 2.37, "stretching_constant_eV_per_Å2": 6.8}], "Si's_neighbours_in_the_pure_crystal": [{"to": "4 Ge", "distance_Å": 2.41, "stretching_constant_eV_per_Å2": 7.2}], "principal_stiffnesses_against_moving_that_atom_alone_eV_per_Å2": {"Fe": [9.3, 10.1, 10.1], "Si in the pure crystal": [12.3, 12.3, 12.3]}}}, "agreement": "At 300 K, 1e20 of these defects per cm³ lower the mean conductivity by 55% in r²SCAN, 59% in HSE06 and 57% in PBEsol. So the methods roughly agree on the added resistivity, whose largest value is 1.31 times the smallest. Beside that of the Si that it replaces, the guest's mean stiffness is 24% lower in r²SCAN, 28% lower in HSE06 and 20% lower in PBEsol. In every method the change of the bonds alone scatters more than that of mass. The lowest resonance is at 2.4 THz in HSE06 and 2.0 THz in PBEsol, but r²SCAN has none in the range that was searched.", "structure": {"host": {"cell_in_Å": {"r²SCAN": {"a": 5.553}, "HSE06": {"a": 5.546}, "PBEsol": {"a": 5.56}}, "sites_in_r²SCAN": [["Ge", "4a", 0.0, 0.0, 0.0], ["Si", "4c", 0.25, 0.25, 0.25]], "starting_structure": "a calculated one from the Materials Project"}, "the_guest's_place_in_r²SCAN_as_fractions_of_the_cell": [0.249, 0.249, 0.251], "nearby_atoms_in_r²SCAN_in_Å_from_the_guest_with_x_along_a_and_y_in_the_plane_of_a_and_b": [["Fe", 0.0, 0.0, 0.0], ["Ge", -1.39, -1.39, -1.4], ["Ge", 1.39, 1.39, -1.39], ["Ge", 1.4, -1.39, 1.39], ["Ge", -1.39, 1.4, 1.39], ["Si", -2.77, -2.77, -0.03], ["Si", 0.03, -2.77, 2.77], ["Si", -2.77, 0.03, 2.77], ["Si", 2.78, 2.78, -0.02], ["Si", -2.77, -0.02, -2.78], ["Si", 0.02, 2.78, -2.78], ["Si", 2.78, -0.02, 2.77], ["Si", 2.78, -2.77, 0.02], ["Si", -0.02, -2.77, -2.78], ["Si", 2.78, 0.02, -2.78], ["Si", -2.77, 2.78, 0.02], ["Si", -0.02, 2.78, 2.77]]}, "notes": {"on all the methods": ["These values are for this defect alone, spread at random, with no clusters or precipitates. The higher concentrations may be far more than the crystal can dissolve.", "A charged defect comes with free carriers or with other defects that balance its charge, and their own scattering is left out, as is any heat that carriers conduct. For a shallow dopant, the free carriers can scatter more than the dopant does.", "Scattering by the defect's spin, or by its hopping between equivalent distortions, is left out.", "In r²SCAN the defect has less symmetry in the small supercell than in the large one. So where HSE06 and PBEsol split neighbours or stiffnesses that are alike in r²SCAN, that's probably their small supercell's doing.", "Spin–orbit coupling is left out.", "In r²SCAN, the added resistivity at 1e20 per cm³ changes by 1.2% without the finest mesh of wavevectors, by relaxation times, and by 11% if the second neighbours' own force constants come from the strain alone.", "In the small supercell, one k-point leaves a force of up to 0.11 eV/Å in r²SCAN on the structure that was relaxed with several. So the defect feels its periodic images strongly there, and the other methods' differences from r²SCAN are less sure.", "The real material's atoms are disordered, which scatters phonons strongly. This ordered model conducts much better, so a defect lowers its conductivity by a larger share.", "The pure crystal's own force constants and scattering rates were calculated once beforehand, in 105 core-hours, which the runs below leave out.", "VASP prints its BRMIX warning once in a charged cell's first, rough run, since that starts from neutral atoms' density. That one is harmless."]}, "run_times": ["r²SCAN relaxation in VASP, 2 runs (64 to 216 atoms): 670 to 2,674 s each on 32 vCPUs (AMD EPYC).", "r²SCAN relaxation in VASP (64 atoms): 299 s on 16 vCPUs (AMD EPYC).", "r²SCAN force constants in VASP, 2 runs (64 atoms): 555 to 1,670 s each on 16 vCPUs (AMD EPYC, Intel Xeon).", "the change in the force constants, and the supercell's stability, 8 runs: 1 to 2 s each on 4 vCPUs (AMD EPYC, Intel Xeon).", "r²SCAN force constants in VASP, 2 runs (216 atoms): 2,458 to 4,697 s each on 32 vCPUs (AMD EPYC, Intel Xeon).", "the change in the force constants, matched between the supercells, 3 runs: 1 s each on 4 vCPUs (AMD EPYC).", "the T-matrix, and the Boltzmann equation in phono3py, 3 runs: 281 to 600 s each on 16 vCPUs (Intel Xeon).", "the scattering's phase shifts, for any resonances, 3 runs: 97 to 143 s each on 16 vCPUs (AMD EPYC, Intel Xeon).", "HSE06 relaxation in VASP (64 atoms): 1,222 s on 16 vCPUs (AMD EPYC).", "HSE06 single point, with the orbitals' phases, in VASP (64 atoms): 551 s on 16 vCPUs (AMD EPYC).", "HSE06 force constants in VASP, 3 runs (64 atoms): 1,561 to 2,939 s each on 16 vCPUs (AMD EPYC).", "PBEsol relaxation in VASP (64 atoms): 195 s on 16 vCPUs (Intel Xeon).", "PBEsol force constants in VASP (64 atoms): 657 s on 16 vCPUs (Intel Xeon)."]}